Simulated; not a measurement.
{"formula": "In5Te", "space_group": "Cmmm", "property": "Bader charges", "method": {"name": "r²SCAN, with Bader's analysis of the density", "program": "our DFT code", "known_error": "In our tests on over 100 crystals, our DFT code's and VASP's mean charges of an element differed by 0.01 e in the median, and by about 0.3 e at most, in perchlorates, where our DFT code's match a calculation with all the electrons."}, "notes": ["Sites are numbered by element in the order of the structure's list, and are given only where an element's atoms differ by 0.05 e or more.", "A Bader charge is not an oxidation state: in a salt it's usually smaller, and in an alloy it also counts how the atoms share the space.", "Our own script averages the atoms' charges, and gives any maximum of the density on a bond between two like atoms of a non-metal or metalloid to those atoms.", "Electrons between the atoms, as in an electride, count as an atom's unless the density has a maximum there.", "The values leave out spin–orbit coupling."], "structure": {"cell": {"a": 4.917, "b": 12.188, "c": 5.677}, "sites": [["In", "2a", 0, 0, 0], ["In", "4i", 0, 0.3265, 0], ["In", "4j", 0, 0.165, 0.5], ["Te", "2c", 0.5, 0, 0.5]], "relaxed_in": "r²SCAN", "starting_structure": "a calculated one from the Alexandria database"}, "values": {"mean_charges_e": {"In": 0.15, "Te": -0.75}, "charges_of_unlike_sites_e": {"In1": 0.14, "In2": 0.1, "In3": 0.2}, "mean_basin_volumes_Å3": {"In": 27.0, "Te": 35.3}}, "ground_state": {"method": "r²SCAN", "program": "our DFT code", "energy_above_hull_meV_per_atom": 136, "magnetic_order": "none"}, "run_times": {"this_property": ["Our DFT code, r²SCAN single point with Bader charges (6 atoms, 480 k-points): 17 s on 4 vCPUs (AMD EPYC)."]}}